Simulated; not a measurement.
{"formula": "Ge0.733Pt0.267Te", "space_group": "R3m", "property": "random alloy", "of": {"alloy": "Ge1-xPtxTe", "x": 0.267}, "method": {"name": "r²SCAN+rVV10 on a special quasirandom cell of 60 atoms, at 0 K and without the entropy of mixing", "program": "Our DFT code, and icet 4.0 for the arrangement", "known_error": "We have no test on such alloys, and in our tests on eight alloys of two metals, the mixing energy missed the measured or fitted one by 17 meV per atom on average, and by 48 in Cu–Au."}, "notes": ["The distances are means over each shared site's 6 nearest atoms.", "The formation energy is relative to diamond Ge, fcc Pt and trigonal Te."], "caution": "Some of these results are doubtful; see the notes after them.", "structure": {"cell": {"a": 4.089, "c": 10.047}, "sites": [[{"Ge": 0.733, "Pt": 0.267}, "3a", 0, 0, 0], ["Te", "3a", 0, 0, 0.4979]], "relaxed_in": "r²SCAN+rVV10", "starting_structure": "one between the relaxed GeTe and PtTe, both begun in the structure of GeTe, which is a calculated one from the Materials Project"}, "values": {"mixing_energy_meV_per_atom": 40.7, "interaction_parameter_eV_per_shared_site": 0.416, "formation_energy_eV_per_atom": -0.047, "density_g_per_cm3": 7.98, "volume_Å3_per_atom": 24.24, "volume_above_vegards_law_percent": -4.7, "mean_nearest_neighbour_distances_Å": {"Ge–Te": 2.93, "Pt–Te": 2.8}}, "ground_state": {"method": "r²SCAN+rVV10", "program": "our DFT code", "energy_above_hull_meV_per_atom": 188}, "repeats": [{"of": "a random alloy's supercell", "report": ["VASP and our DFT code each calculated the alloy's cell and its end members' again in r²SCAN+rVV10, with the atoms held. The cell had fewer k-points than for its values, whose error the two codes share.", "VASP's mixing energy is 0.7 meV per atom lower, and its forces on the cell differ by up to 0.01 eV/Å."], "run_times": {"this_calculation": ["Our DFT code, r²SCAN+rVV10 single point (60 atoms, 36 k-points): 3.5 min on 16 vCPUs (Intel Xeon).", "Our DFT code, r²SCAN+rVV10 single point (2 atoms, 17×17×17 k-mesh): 15 s on 4 vCPUs (Intel Xeon).", "Our DFT code, r²SCAN+rVV10 single point (2 atoms, 9×9×9 k-mesh): 7 s on 4 vCPUs (AMD EPYC)."]}}], "notes_on_the_results": {"notes": ["Those differ slightly, which adds to the error of any difference between the runs, and can by itself fail a check.", "The cell has no gap in r²SCAN+rVV10, so HSE06 wasn't run.", "Among measured and predicted phases the hull is of GeTe (R-3m), PtGeTe (Pbca) and Te, and lies 147 meV per atom below the end members in this structure, from which the mixing energy is taken.", "The mixing energy takes the end members on their usual meshes, and would be 39.9 meV per atom with them on the cell's own k-points. In our tests on small cells of metals, the k-points left errors of up to 4 meV per atom in the mixing energy.", "Neither end member was found to have moments, and the cell was calculated without spin. Another cell, which was started with parallel spins on Pt, gave a mixing energy of 40.7 meV per atom, at x = 0.267.", "The structure is the supercell's average, in GeTe's symmetry, and the atoms lie up to 0.27 Å from its sites. A learned potential took the relaxation's first steps, and DFT finished it."]}, "run_times": {"this_property": ["Our DFT code, r²SCAN+rVV10 single point, 2 runs (2 atoms): 4 s (196 k-points, spin-polarised) and 5 s (6×6×6 k-mesh) on 4 vCPUs (Intel Xeon).", "Our DFT code, r²SCAN+rVV10 relaxation, 2 runs (2 atoms): 7 s (7×7×7 k-mesh, 8 steps) and 7 s (9×9×9 k-mesh, 6 steps) on 4 vCPUs (Intel Xeon 6975P-C).", "Our DFT code, r²SCAN+rVV10 single point with band energies, 3 runs (2 atoms, 432 k-points): from 7 s (bands at 11 k-points) to 11 s (bands at 249 k-points) on 4 vCPUs, summing to 26 s.", "Our DFT code, r²SCAN+rVV10+SOC single point with band energies (2 atoms, 6×6×6 k-mesh, bands at 10 k-points): 8 s on 4 vCPUs (Intel Xeon Platinum 8259CL).", "The learned potential PET-MAD, first guess at the structure, which DFT may not use (2 atoms): 9 s on 4 vCPUs (AMD EPYC).", "Our DFT code, r²SCAN+rVV10 single point, 7 runs (2 atoms): from 5 s (6×6×6 k-mesh, spin-polarised) to 35 s (2,400 k-points) on 4 vCPUs (Intel Xeon), summing to 94 s.", "Our DFT code, r²SCAN+rVV10 single point, 2 runs (60 atoms, 80 k-points): 4.9 to 6.2 min each on 16 vCPUs (Intel Xeon).", "Our DFT code, r²SCAN+rVV10 relaxation, 4 runs (2 atoms): from 9 s (1,024 k-points, 3 steps) to 17 s (13×13×13 k-mesh, 4 steps) on 4 vCPUs (Intel Xeon), summing to 52 s.", "Our DFT code, r²SCAN+rVV10 relaxation, 2 runs: 7 s (2 atoms, 17×17×17 k-mesh, 4 steps) and 4.7 min (60 atoms, 36 k-points, 7 steps) on 16 vCPUs.", "Our DFT code, r²SCAN+rVV10 single point with band energies (2 atoms, 1,024 k-points, bands at 505 k-points): 10 s on 4 vCPUs (Intel Xeon).", "The learned potential PET-OMat, relaxations of the shaken end members, with the choice of their supercell (60 atoms): 16 s on 4 vCPUs (Intel Xeon).", "icet and the learned potential PET-OMat, search for a special quasirandom structure, and its relaxation to start DFT from (60 atoms): 48 s on 4 vCPUs (Intel Xeon).", "Our DFT code, r²SCAN+rVV10 relaxation, unconverged (60 atoms, 36 k-points, spin-polarised, 6 steps): 2.5 h on 16 vCPUs (AMD EPYC).", "Our DFT code, r²SCAN+rVV10 relaxation, 2 runs (60 atoms, 36 k-points, spin-polarised, 6 steps): 4.5 to 4.8 h each on 16 vCPUs (Intel Xeon).", "Together these used 193 vCPU-hours.", "Of these, the runs added for a random alloy's supercell (methods run: r²SCAN+rVV10, a learned potential) used 193 vCPU-hours.", "A calculation may also rest on runs that weren't added for it.", "Its runs, timed or not, include those on its pure end members."]}}